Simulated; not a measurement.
{"formula": "SrCaGa4O8", "space_group": "Imm2", "property": "electric field gradients and quadrupole couplings", "method": {"name": "r²SCAN", "program": "dft", "known_error": "In our tests on 74 crystals, 83 quadrupole couplings of various elements lay typically 10% from the measured ones, and within 25% four times in five, though small ones can be far off."}, "notes": ["The gradients are for atoms at rest. Vzz is the tensor's principal value of largest size. A coupling is the size of eQVzz/h, for the isotope's tabulated quadrupole moment Q (Stone, IAEA, INDC(NDS)-0833, 2021). A site's number counts its element's sites in the structure's order.", "The remaining notes are on the crystal's structure and ground state.", "The gap in r²SCAN is typically 20 to 30% too narrow, by our tests."], "caution": "Some of these results are doubtful; see the notes after them.", "structure": {"cell": {"a": 8.135, "b": 9.25, "c": 5.165}, "sites": [["Sr", "2a", 0, 0, 0], ["Ca", "2b", 0, 0.5, 0.4886], ["Ga", "8e", 0.2153, 0.1641, 0.4809], ["O", "4c", 0.3141, 0, 0.3429], ["O", "4d", 0, 0.1611, 0.3859], ["O", "8e", 0.231, 0.16, 0.8367]], "relaxed_in": "r²SCAN", "starting_structure": "a calculated one from the Open Quantum Materials Database"}, "values": {"sites": {"Sr": {"Vzz_1e21_V_per_m2": 4.32, "asymmetry": 0.23, "isotope": "87Sr", "quadrupole_coupling_size_MHz": 31.9, "highest_NQR_line_MHz": 5.29}, "Ca": {"Vzz_1e21_V_per_m2": 3.78, "asymmetry": 0.81, "isotope": "43Ca", "quadrupole_coupling_size_MHz": 3.73, "highest_NQR_line_MHz": 0.744}, "Ga": {"Vzz_1e21_V_per_m2": -2.46, "asymmetry": 0.71, "Vzz_axis": "at 57° to its shortest bond (to O)", "isotope": "69Ga", "quadrupole_coupling_size_MHz": 10.2, "highest_NQR_line_MHz": 5.51}, "O1": {"Vzz_1e21_V_per_m2": -7.4, "asymmetry": 0.88, "isotope": "17O", "quadrupole_coupling_size_MHz": 4.58, "highest_NQR_line_MHz": 1.24}, "O2": {"Vzz_1e21_V_per_m2": 8.22, "asymmetry": 0.33, "isotope": "17O", "quadrupole_coupling_size_MHz": 5.09, "highest_NQR_line_MHz": 1.5}, "O3": {"Vzz_1e21_V_per_m2": 6.43, "asymmetry": 0.93, "isotope": "17O", "quadrupole_coupling_size_MHz": 3.98, "highest_NQR_line_MHz": 1.07}}}, "ground_state": {"method": "r²SCAN", "program": "dft", "energy_above_hull_meV_per_atom": 64, "magnetic_order": "none"}, "notes_on_the_results": {"notes": ["By Löwdin's projections, Ga's p orbital along the axis of Vzz holds 0.45 electrons, and the two across it 0.43 each on average. These counts move charge from anions to cations, so they compare only between sites with like neighbours, and to about 0.03 electron. In our tests an imbalance of under 0.2 electron followed the gradient poorly.", "Where the asymmetry is near 1, Vzz's sign and axis say little."]}, "run_times": {"this_property": ["r²SCAN single point with electric field gradients (14 atoms, 192 k-points): 17 s on 4 vCPUs (AMD EPYC).", "r²SCAN single point (14 atoms, 192 k-points): 22 s on 4 vCPUs (AMD EPYC).", "Together these used 2.6 vCPU-minutes."]}}